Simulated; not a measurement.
{"formula": "Au7Zn2Al", "space_group": "C2/c", "property": "electric field gradients and quadrupole couplings", "method": {"name": "r²SCAN", "program": "dft", "known_error": "These runs use's own PAW data, which differ from the ground state's."}, "notes": ["The gradients are for atoms at rest. Vzz is the tensor's principal value of largest size. A coupling is the size of eQVzz/h, for the isotope's tabulated quadrupole moment Q (Stone, IAEA, INDC(NDS)-0833, 2021). A site's number counts its element's sites in the structure's order.", "Spin–orbit coupling is left out, which can move the gradients at and beside Au. In our tests it moved some heavy elements' by next to nothing, and Bi's in Bi₂Se₃ by over half."], "caution": "Some of these results are doubtful; see the notes after them.", "values": {"sites": {"Au1": {"Vzz_1e21_V_per_m2": -11.0, "asymmetry": 0.37, "Vzz_axis": "at 90° to its shortest bond (to Al)", "isotope": "197Au", "quadrupole_coupling_size_MHz": 145, "highest_NQR_line_MHz": 74.1}, "Au2": {"Vzz_1e21_V_per_m2": 4.71, "asymmetry": 0.8, "Vzz_axis": "at 90° to its shortest bond (to Al)", "isotope": "197Au", "quadrupole_coupling_size_MHz": 62.4, "highest_NQR_line_MHz": 34.4}, "Au3": {"Vzz_1e21_V_per_m2": 11.4, "asymmetry": 0.95, "Vzz_axis": "at 57° to its shortest bond (to Al)", "isotope": "197Au", "quadrupole_coupling_size_MHz": 151, "highest_NQR_line_MHz": 86.3}, "Au4": {"Vzz_1e21_V_per_m2": 7.16, "asymmetry": 0.82, "Vzz_axis": "at 49° to its shortest bond (to Al)", "isotope": "197Au", "quadrupole_coupling_size_MHz": 94.8, "highest_NQR_line_MHz": 52.4}, "Zn": {"Vzz_1e21_V_per_m2": 1.73, "asymmetry": 0.72, "isotope": "67Zn", "quadrupole_coupling_size_MHz": 5.12, "highest_NQR_line_MHz": 1.42}, "Al": {"Vzz_1e21_V_per_m2": 1.09, "asymmetry": 0.74, "isotope": "27Al", "quadrupole_coupling_size_MHz": 3.88, "highest_NQR_line_MHz": 1.07}}}, "structure": {"cell": {"a": 14.075, "b": 5.613, "c": 9.404, "beta": 116.35}, "sites": [["Au", "4e", 0, 0.1156, 0.25], ["Au", "8f", 0.0927, 0.3127, 0.569], ["Au", "8f", 0.1212, 0.185, 0.0222], ["Au", "8f", 0.1909, 0.4153, 0.3606], ["Zn", "8f", 0.2032, 0.051, 0.8227], ["Al", "4e", 0, 0.597, 0.25]], "relaxed_in": "r²SCAN", "starting_structure": "a calculated one from the Alexandria database"}, "ground_state": {"method": "r²SCAN", "program": "dft", "energy_above_hull_meV_per_atom": 12, "magnetic_order": "none"}, "notes_on_the_results": {"notes": ["At Au2, a coarser mesh of k-points changes the gradient by 5%.", "By Löwdin's projections in the DFT code, Au1's d orbitals hold 9.75 electrons, and dxy + dx²−y² − (dxz + dyz)/2 − dz² is −0.01, with z along the axis of Vzz; Au3's d orbitals hold 9.75 electrons, and dxy + dx²−y² − (dxz + dyz)/2 − dz² is −0.02, with z along the axis of Vzz; Au4's d orbitals hold 9.74 electrons, and dxy + dx²−y² − (dxz + dyz)/2 − dz² is 0.00, with z along the axis of Vzz. These counts move charge from anions to cations, so they compare only between sites with like neighbours, and to about 0.03 electron. A positive imbalance makes Vzz more positive, but uneven p orbitals, which aren't counted, often outweigh it.", "The gradient at Au1, Au2, Au3 and Au4 is less sure than the known error says. Those of linear gold(I) were 11 to 38% too small, and those of square-planar gold(III) up to 1.9 mm/s off, most of all where the measured one is near zero.", "At Zn and Al, a coarser mesh of k-points may change the gradient by up to a quarter, or by 0.04 × 10²¹ V/m² where it is small.", "Where the asymmetry is near 1, Vzz's sign and axis say little."]}, "run_times": {"this_property": ["r²SCAN single point with electric field gradients (20 atoms, 672 k-points): 65 s on 16 vCPUs (Intel Xeon).", "r²SCAN single point with electric field gradients on a coarser k-mesh as a check (20 atoms, 288 k-points): 81 s on 16 vCPUs (Intel Xeon).", "r²SCAN single point (20 atoms, 288 k-points): 48 s on 16 vCPUs (Intel Xeon).", "Together these used 52 vCPU-minutes."]}}